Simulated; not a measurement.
{"formula": "TiTa4Nb4", "space_group": "I4/mmm", "property": "relaxed structure and formation energy", "method": {"name": "r²SCAN", "program": "dft", "known_error": "On alloys and other crystals with few anions or none in our tests, it missed measured formation enthalpies by 0.05 eV per atom and volumes by 1.5% on average. Its competing phases and elements may have used any of our builds. Put on one zero, their energies agreed within 0.13 meV per atom in nine of ten, but about one magnetic run in fifty ended in another state."}, "notes": ["A learned potential took the relaxation's first steps, and DFT finished it. No distortion of lower symmetry was looked for, except any that an order of spins or orbitals brings, so the crystal may be unstable against one.", "The values with spin–orbit coupling rest on a further run, with no atom moved and the spins started along c. All the others leave it out.", "The hull is built from a list of measured and predicted phases of these elements, in the same method. Most of those were relaxed by a learned potential and then loosely by DFT, which in a few left the potential's cell as it was.", "In our tests the cohesive energies of 22 transition metals missed by 0.4 eV per atom on average, and a compound carries its elements' errors in proportion.", "The states at the Fermi level are averaged over about 0.1 eV.", "The formation energy is relative to ω-Ti (lower in r²SCAN than its usual form), bcc Ta and bcc Nb.", "Our list of phases has no other structure of this formula, so none was compared."], "caution": "Some of these results are doubtful; see the notes after them.", "values": {"formation_energy_eV_per_atom": 0.021, "energy_above_hull_meV_per_atom": 26, "cohesive_energy_eV_per_atom": 6.89, "band_gap_eV": 0.0, "states_at_fermi_level_per_eV_per_atom": 1.32, "unenhanced_sommerfeld_coefficient_mJ_per_K2_per_mol_of_atoms": 3.12, "density_g_per_cm3": 11.77, "volume_Å3_per_atom": 17.92, "magnetic_order": "antiferromagnetic", "kind_of_order_is_decided_in_this_method": true, "net_moment_μB_per_formula_unit": 0.0, "formation_energy_with_spin_orbit_eV_per_atom": 0.016, "band_gap_with_spin_orbit_eV": 0.0, "states_at_fermi_level_with_spin_orbit_per_eV_per_atom": 1.34, "dimensions_of_bonding": 3, "is_polar": false, "nearest_neighbours_Å": {"Ta–Nb": 2.85, "Ti–Ta": 2.86}, "neighbours": {"Ti": "8 Ta at 2.86 Å, 4 Nb at 3.28 Å and 2 Ti at 3.30 Å", "Ta": "6 Nb (4 at 2.85 and 2 at 3.29 Å), 6 Ta (2 at 2.86, 2 at 3.29 and 2 at 3.30 Å) and 2 Ti at 2.86 Å", "Nb": "6 Ta (4 at 2.85 and 2 at 3.29 Å), 7 Nb (4 at 2.87, 2 at 3.30 and 1 at 3.32 Å) and 1 Ti at 3.28 Å"}, "lowest_mixture_of_other_formulas": [{"formula": "Ta2Nb3", "space_group": "C2/m", "share_of_atoms": 0.741, "formation_energy_eV_per_atom": -0.005, "structure_is_by_analogy": true}, {"formula": "Ta", "space_group": "P-42_1m", "share_of_atoms": 0.148, "formation_energy_eV_per_atom": -0.01, "lies_below_the_elements_reference": true, "structure_is_from": "the Materials Project"}, {"formula": "Ti", "share_of_atoms": 0.111}], "energy_above_that_mixture_meV_per_atom": 26}, "structure": {"cell": {"a": 9.88, "c": 3.305}, "sites": [["Ti", "2a", 0, 0, 0], ["Ta", "8h", 0.3333, 0.3333, 0], ["Nb", "8i", 0.3321, 0, 0]], "relaxed_in": "r²SCAN", "before_relaxation": {"source": "a calculated one from the Alexandria database", "space_group": "I4/mmm", "cell": {"a": 9.92, "c": 3.309}, "sites": [["Ti", "2a", 0, 0, 0], ["Ta", "8h", 0.3333, 0.3333, 0], ["Nb", "8i", 0.3317, 0, 0]]}}, "notes_on_the_results": {"notes": ["The relaxed crystal is itself among the listed phases, one from Alexandria.", "Only some starts reach its moments, and DFT often gives such a metal moments that the real one lacks, so this one's may not be real."]}, "run_times": {"relaxation_and_ground_state": ["The learned potential PET-MAD, first guess at the structure, which DFT may not use (9 atoms): 14 s on 4 vCPUs (AMD EPYC).", "r²SCAN single point, 16 runs: from 6 s (9 atoms, 192 k-points, light settings) to 50 s (18 atoms, 96 k-points, spin-polarised, light settings) on 4 vCPUs, summing to 5.5 min.", "r²SCAN single point, 2 runs (spin-polarised): 45 s (18 atoms, 324 k-points) and 63 s (36 atoms, 48 k-points, light settings) on 16 vCPUs (AMD EPYC).", "r²SCAN relaxation, 2 runs (9 atoms, 375 k-points): 16 s (5 steps) and 33 s (7 steps) on 4 vCPUs (Intel Xeon).", "r²SCAN relaxation, 2 runs (18 atoms, spin-polarised): 20 s (120 k-points, 5 steps) and 1.8 min (324 k-points, 4 steps) on 16 vCPUs (AMD EPYC).", "r²SCAN single point with band energies (18 atoms, 324 k-points, bands at 224 k-points, spin-polarised): 68 s on 16 vCPUs (AMD EPYC).", "r²SCAN single point with density of states (18 atoms, 75 k-points, 600-point k-mesh for the density of states, spin-polarised): 38 s on 16 vCPUs (Intel Xeon Platinum 8488C).", "r²SCAN+SOC single point with density of states (18 atoms, 75 k-points, 600-point k-mesh for the density of states): 3.7 min on 16 vCPUs (Intel Xeon).", "Together these used 2.9 vCPU-hours."]}}